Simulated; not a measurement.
{"formula": "Ba4Zr3TiO12", "space_group": "P4/mmm", "property": "point defect", "of": {"defect": "O vacancy", "site": ["O", "2e", 0, 0.5, 0.5]}, "method": {"name": "r²SCAN supercell at one k-point, searched from several starting structures in PBEsol, corrected for its size, and set against HSE06's band edges", "program": "VASP 6.6.1, with our DFT code for the band edges and the permittivity, and pydefect 0.10.1 for the correction", "known_error": "Seven anion vacancies' levels were 0.6 eV from measured ones on average; formation energies were 0.5 eV off for Schottky and Frenkel pairs, nearly all in halides, and a like calculation of neutral oxygen vacancies was 0.8 eV off."}, "notes": ["The remaining notes are on the crystal's structure and ground state.", "The gap in r²SCAN is typically 20 to 30% too narrow, by our tests."], "caution": "Some of these results are doubtful; see the notes after them.", "values": {"stable_charges": null, "transition_levels": null, "formation_energy_with_fermi_level_at_valence_band_top_eV": null, "formation_energy_with_fermi_level_in_mid_gap_eV": null}, "structure": {"cell": {"a": 4.165, "c": 16.566}, "sites": [["Ba", "2g", 0, 0, 0.1278], ["Ba", "2g", 0, 0, 0.3831], ["Zr", "1c", 0.5, 0.5, 0], ["Zr", "2h", 0.5, 0.5, 0.2546], ["Ti", "1d", 0.5, 0.5, 0.5], ["O", "2e", 0, 0.5, 0.5], ["O", "2f", 0, 0.5, 0], ["O", "2h", 0.5, 0.5, 0.1276], ["O", "2h", 0.5, 0.5, 0.3836], ["O", "4i", 0, 0.5, 0.2544]], "relaxed_in": "r²SCAN", "starting_structure": "a calculated one from the Materials Project"}, "ground_state": {"method": "r²SCAN", "program": "our DFT code", "energy_above_hull_meV_per_atom": 12, "magnetic_order": "none"}, "notes_on_the_results": {"notes": ["The perfect crystal gains by a distortion that a defect or a carrier set off in another calculation, so it is probably unstable at 0 K, and these numbers are for the undistorted form.", "Charges from +2 to 0 were calculated, in a supercell of 100 atoms whose images lie 9.3 Å apart. There, at one mean-value k-point, away from Γ, VASP relaxed eight defect structures with PBEsol, and then, with r²SCAN, the best at each charge that the defect held. A relaxation stops, often at its first step in the second functional, once it is predicted to gain under 4 meV more in the first or 8 meV in the second, and that gain is counted. One that runs out of steps may have up to 50 meV left. The size correction (after Kumagai and Oba) uses a static permittivity taken as 81 to over 200 by axis. In our DFT code's perturbation theory with r²SCAN a polar vibration is imaginary, at 324i cm⁻¹, so the crystal has no static permittivity of its own, and that vibration is taken as real and very soft. Of three sites it is on the one that is lowest at a charge of +2, by 1.52 and 1.66 eV in PBEsol. Its other charges were started only there, and on another site its levels may differ. Of the five sites that O has, only three were calculated.", "In our DFT code's perturbation theory with r²SCAN a polar vibration at Γ is imaginary, at 324i cm⁻¹, so the crystal would distort, unless zero-point motion or heat holds it. The numbers below are for its undistorted form, and may include some of that distortion's gain. Any correction for the cell's size uses a stand-in for its permittivity. So they are printed only as calculated, and, whatever is said below, none counts as a value.", "The band edges are HSE06's, by our DFT code, 3.3 eV apart. Aligned by the mean electrostatic potential, HSE06's valence-band top lies 0.73 eV below r²SCAN's, and its conduction-band bottom 0.39 eV above r²SCAN's, whose gap is 2.20 eV with the supercell's settings. Unless it is said below, a deep level stays put while those edges move, so its depth changes by that edge's shift.", "As the Fermi level rises through the gap, the defect's charge goes from +2 to +1, then 0. (+2/+1) lies 3.29 eV above the valence-band top and 0.03 eV below the conduction-band bottom: its electron traps itself on a single Ti (one with 6 O neighbours). That comes from the closed shell's own orbital, counted from the band edge, which avoids the self-interaction that spreads such a carrier. This level moves with that edge, so HSE06's shift is no part of its depth. (+1/0) isn't settled: at a charge of 0, a further electron may well be held like the one before it, but this method can't show by how much. It isn't known whether the defect can turn negative.", "At a charge of +2, its 2 nearest Ti (at first 2.08 Å away) move about 0.3 Å outwards. At a charge of +1 the defect has the trapped electron. 78% of its orbital is on one Ti. The Ti's 6 bonds to O, of 1.84 to 2.41 Å, change by between −0.08 and +0.25 Å.", "Formation energy: −4.35 eV with the Fermi level in mid-gap (−7.68 eV at the valence-band top and −1.06 eV or less at the conduction-band bottom), under the conditions of growth that favour the defect most, with a chemical potential, counted from the element at 0 K, of −5.41 eV for O, in equilibrium with solid BaZrO₃ from the Materials Project, solid Ti₂O from the Materials Project and solid Ba₂TiO₄ from the Materials Project. Under the conditions that favour it least, it costs 4.31 eV more. Where the energy is below zero, the defect would form until it had moved the Fermi level. These energies put the crystal 12 meV per atom above its competing phases of other formulas, which is within the functional's error, so it is taken as level with them, which narrows the chemical potentials' range or fixes them.", "These further numbers aren't settled. The distortion that traps the electron costs 0.91 eV, so that its light would peak at 2.38 eV."]}, "run_times": {"this_property": ["Our DFT code, r²SCAN single point (20 atoms, 32 k-points): 8 s on 4 vCPUs (Intel Xeon 6975P-C).", "Our DFT code, HSE06 single point with band energies (20 atoms, 36 k-points, bands at 2 k-points): 88 s on 16 vCPUs (AMD EPYC).", "Our DFT code, r²SCAN single point with band energies (20 atoms, 98 k-points, bands at 4 k-points): 17 s on 4 vCPUs (Intel Xeon Platinum 8488C).", "Our DFT code, r²SCAN DFPT Γ-point phonons, permittivity and Born charges with their ground state (20 atoms, 50 k-points, further k-points of its own for the field's response): 34 s on 16 vCPUs (AMD EPYC).", "pydefect, finite-size charge corrections, 10 runs: 2 to 14 s each on 4 vCPUs, summing to 59 s.", "Its runs, timed or not, include those on the perfect crystal, and any on an element, but not those behind its hull of competing phases."]}}